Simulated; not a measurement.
{"formula": "LaCrAsO", "space_group": "P4/nmm", "property": "surface energy and work function", "of": {"face": "(1 1 0)", "terminations": ["Cr (out of CrO), with LaAs at 1.44 Å beneath it as cut", "O (out of CrO), with LaAs at 1.44 Å beneath it as cut"]}, "method": {"name": "r²SCAN on a slab", "program": "dft", "known_error": "In our r²SCAN tests on four faces of Fe and Ni, work functions were 0.25 to 1.0 eV too low, and Fe's mean surface energy matched measurement; other magnets' are untested."}, "notes": ["The slab was started in the crystal's magnetic order, and no other was tried at the face.", "The surface stress is rough: in our test on one face of a metal, it went from 0.8 to 1.9 N/m with the mesh and the thickness.", "The moments are sizes, for each element's outermost atoms, however deep those lie. Each is within a sphere whose radius is about 0.4 of its atom's shortest bond, so a change in that bond at the face changes the value by that alone.", "The cut shares one plane's atoms unevenly between the two sides, and a face that ends in a whole plane can have very different values.", "The cut breaks 7.6 Cr–As (2.53 Å), 7.6 La–As (3.41 Å), 7.6 La–O (2.38 Å) and 3.8 Cr–Cr (2.88 Å) bonds per nm², for the two new faces together.", "The slab's two sides differ, so its energy and stress are their means, and any pair of numbers is in the order of the terminations.", "The slab is bare and stoichiometric. A learned potential (PET-OMat) chose its cut and starting positions, from which r²SCAN relaxed it, with its middle held. A reconstruction may have been missed, and no other thickness was tried.", "The remaining notes are on the crystal's structure and ground state.", "r²SCAN can give a metal moments that are too large, or that the real one lacks, and can choose the wrong order."], "values": {"mean_surface_energy_J_per_m2": 1.82, "work_function_eV": [3.43, 6.26], "mean_tensile_surface_stress_averaged_over_directions_N_per_m": -0.1, "outer_atoms_move_out_from_slab_middle_A": [{"Cr": -0.25}, {"O": -0.15}], "moment_within_spheres_of_topmost_atoms_μB": [{"Cr": 3.58}, {"Cr": 1.84}], "their_moment_within_spheres_in_the_crystal_μB": [{"Cr": 3.09}, {"Cr": 3.09}]}, "structure": {"origin_choice": 2, "cell": {"a": 4.076, "c": 9.102}, "sites": [["La", "2c", 0.25, 0.25, 0.3657], ["Cr", "2a", 0.75, 0.25, 0], ["As", "2c", 0.25, 0.25, 0.8349], ["O", "2b", 0.75, 0.25, 0.5]], "relaxed_in": "r²SCAN", "starting_structure": "a measured one from the Crystallography Open Database", "slab": {"atoms": 64, "thickness_A": 11.5, "surface_cell": {"a": 5.76, "b": 18.2, "gamma": 90.0}}}, "ground_state": {"method": "r²SCAN", "program": "dft", "energy_above_hull_meV_per_atom": 0, "magnetic_order": "antiferromagnetic"}, "run_times": {"this_property": ["The learned potential PET-OMat, first guess at the structure, which DFT may not use (16 atoms): 9 s on 4 vCPUs (AMD EPYC).", "The learned potential PET-OMat, screening and relaxations of candidate slabs, 3 runs (at most 96 atoms): from 51 s (1 face) to 2.9 min (13 faces) on 16 vCPUs, summing to 4.7 min.", "r²SCAN relaxation in a fixed cell, 3 runs (spin-polarised, cell with vacuum): from 68 s (16 atoms, 81 k-points, 6 steps) to 2.9 min (64 atoms, 14 k-points, 6 steps) on 16 vCPUs (AMD EPYC), summing to 6.3 min.", "r²SCAN single point, 6 runs (spin-polarised): from 24 s (16 atoms, 784 k-points) to 2.3 min (16 atoms, 196 k-points, cell with vacuum) on 16 vCPUs (AMD EPYC), summing to 7.4 min.", "Together these used 4.9 vCPU-hours.", "These runs were for 3 cuts of its faces together."]}}